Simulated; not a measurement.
{"material": "amorphous Hf₀.₇Si₀.₃O₁.₇₁N₀.₁₉ on 4H-SiC", "family": "amorphous insulators on GaN and silicon carbide", "design": {"channel": "4H-SiC", "host": "Hf", "guest": "Si", "share": 0.3, "nitrogen": 0.1}, "what": "one periodic stack of amorphous Hf₀.₇Si₀.₃O₁.₇₁N₀.₁₉ and 4H-SiC(0001), with two interfaces", "formula": "Hf24C120H24N8O68Si130", "method": "Quenched from the melt with the learned potential PET-MAD, and partly relaxed in r²SCAN with the channel's inner planes held. The barriers use this stack's line-up, HSE06 edges for the channel, and dielectric-dependent PBE0 edges for the vibrating glass. The channel is two mirrored halves, whose backs are capped with hydrogen and face each other across a gap.", "check_against_measurements": {"summary": "Barriers for holes were compared with 18 photoemission values from three groups, mostly of simple oxides on GaN. A change of insulator within one group's values was 0.63 eV off, against 1.03 eV for predicting no change, but among the metal oxides alone it was hardly better than predicting no change. Barriers for electrons failed the same check (1.6 eV off, no better than no change), and oxynitrides, the interface's own dipole and the other properties are unchecked.", "properties": {"barrier for holes": {"bar": "missed, with an error in a change of 0.63 eV, where 0.5 was allowed and predicting no change gives 1.03", "least_change_taken_as_resolved": "0.65 eV"}}, "failed": {"barrier for electrons": "an error in a change of 1.63 eV, against a bar of 0.50 and 1.60 for predicting no change"}}, "known_limit": "Against 12 measured cases on GaN and SiC, ten of this method's conduction edges were within about 0.8 eV, as often high as low. MgO's was about 3 eV too low, and that of an oxide of Al and Ti 1.5 eV too high. So a change in the barrier for electrons between insulators was no better than predicting none.", "caveats": ["By our own rule, a cell is partly crystallised if its cations' strongest Bragg peak is over half a perfect crystal's. Glassy ones have 0.15 to 0.4 of it, and some lie between.", "The hybrid's gaps of these glasses can miss those of real films by about 2 eV either way. Silica's is 9.9 eV against a measured 8.9 (Afanas'ev and Stesmans, 2000), and MgO's barriers on GaN are 2.3 eV for holes and 0.1 for electrons, against a measured 1.2 and 2.8 (Supardan and colleagues, 2019)."], "against_photoemission": "This very pair wasn't compared. In the check's HfO₂ on 4H-SiC, the insulator's conduction edge over the channel's valence edge is 0.23 eV above one group's measured value, and the barrier for holes is 0.57 eV above one group's measured value. Nitrogen moves the valence edge, and this design may miss by another amount.", "quench_ps": 13.8, "partly_crystallised": false, "strongest_bragg_peak_of_the_cations": 0.356, "barriers_ev": {"electrons": 1.153, "holes": 1.842}, "r2scan_gap_at_one_k_point_ev": 3.015, "largest_force_left_ev_angstrom": 0.076, "structure_from_learned_potential": {"lattice_angstrom": [[9.228, 5.328, 0.0], [-9.228, 5.328, 0.0], [0.0, 0.0, 45.225]], "sites_fractional": [["Si", 0.006, 0.499, 0.606], ["Si", 0.1756, 0.8386, 0.6075], ["Si", 0.003, 0.9994, 0.6063], ["Si", 0.1716, 0.3342, 0.6051], ["Si", 0.3368, 0.6687, 0.6069], ["Si", 0.3398, 0.1719, 0.6064], ["Si", 0.5073, 0.504, 0.6058], ["Si", 0.6697, 0.8346, 0.6065], ["Si", 0.504, 0.004, 0.6053], ["Si", 0.6739, 0.3394, 0.606], ["Si", 0.8429, 0.669, 0.6052], ["Si", 0.8393, 0.1697, 0.6053], ["C", 0.1702, 0.669, 0.5931], ["C", 0.3381, 0.0041, 0.5922], ["C", 0.1706, 0.1667, 0.5926], ["C", 0.3385, 0.5029, 0.5926], ["C", 0.5033, 0.8356, 0.5928], ["C", 0.5059, 0.3364, 0.5922], ["C", 0.6733, 0.6701, 0.5921], ["C", 0.8365, 0.0018, 0.5925], ["C", 0.672, 0.1707, 0.5924], ["C", 0.8398, 0.501, 0.5919], ["C", 0.0085, 0.8367, 0.5921], ["C", 0.0047, 0.3342, 0.5914], ["Si", 0.167, 0.6673, 0.5508], ["Si", 0.3336, 0.0005, 0.5504], ["Si", 0.1672, 0.1662, 0.5505], ["Si", 0.3342, 0.5007, 0.5505], ["Si", 0.5004, 0.8335, 0.5506], ["Si", 0.501, 0.3337, 0.5503], ["Si", 0.6677, 0.6674, 0.5504], ["Si", 0.8337, 0.0001, 0.5505], ["Si", 0.6675, 0.1675, 0.5503], ["Si", 0.8343, 0.5, 0.5502], ["Si", 0.0019, 0.8341, 0.5505], ["Si", 0.0005, 0.3334, 0.55], ["C", 0.1667, 0.5, 0.5365], ["C", 0.3333, 0.8333, 0.5365], ["C", 0.1667, 1.0, 0.5365], ["C", 0.3333, 0.3333, 0.5365], ["C", 0.5, 0.6667, 0.5365], ["C", 0.5, 0.1667, 0.5365], ["C", 0.6667, 0.5, 0.5365], ["C", 0.8333, 0.8333, 0.5365], ["C", 0.6667, 1.0, 0.5365], ["C", 0.8333, 0.3333, 0.5365], ["C", 0.0, 0.6667, 0.5365], ["C", 0.0, 0.1667, 0.5365], ["Si", 0.1667, 0.5, 0.4946], ["Si", 0.3333, 0.8333, 0.4946], ["Si", 0.1667, 1.0, 0.4946], ["Si", 0.3333, 0.3333, 0.4946], ["Si", 0.5, 0.6667, 0.4946], ["Si", 0.5, 0.1667, 0.4946], ["Si", 0.6667, 0.5, 0.4946], ["Si", 0.8333, 0.8333, 0.4946], ["Si", 0.6667, 1.0, 0.4946], ["Si", 0.8333, 0.3333, 0.4946], ["Si", 0.0, 0.6667, 0.4946], ["Si", 0.0, 0.1667, 0.4946], ["C", 0.1667, 0.6667, 0.4807], ["C", 0.3333, 0.0, 0.4807], ["C", 0.1667, 0.1667, 0.4807], ["C", 0.3333, 0.5, 0.4807], ["C", 0.5, 0.8333, 0.4807], ["C", 0.5, 0.3333, 0.4807], ["C", 0.6667, 0.6667, 0.4807], ["C", 0.8333, 0.0, 0.4807], ["C", 0.6667, 0.1667, 0.4807], ["C", 0.8333, 0.5, 0.4807], ["C", 0.0, 0.8333, 0.4807], ["C", 0.0, 0.3333, 0.4807], ["Si", 0.1667, 0.6667, 0.4389], ["Si", 0.3333, 0.0, 0.4389], ["Si", 0.1667, 0.1667, 0.4389], ["Si", 0.3333, 0.5, 0.4389], ["Si", 0.5, 0.8333, 0.4389], ["Si", 0.5, 0.3333, 0.4389], ["Si", 0.6667, 0.6667, 0.4389], ["Si", 0.8333, 0.0, 0.4389], ["Si", 0.6667, 0.1667, 0.4389], ["Si", 0.8333, 0.5, 0.4389], ["Si", 0.0, 0.8333, 0.4389], ["Si", 0.0, 0.3333, 0.4389], ["C", 1.0, 0.5, 0.4251], ["C", 0.1667, 0.8333, 0.4251], ["C", 0.0, 0.0, 0.4251], ["C", 0.1667, 0.3333, 0.4251], ["C", 0.3333, 0.6667, 0.4251], ["C", 0.3333, 0.1667, 0.4251], ["C", 0.5, 0.5, 0.4251], ["C", 0.6667, 0.8333, 0.4251], ["C", 0.5, 1.0, 0.4251], ["C", 0.6667, 0.3333, 0.4251], ["C", 0.8333, 0.6667, 0.4251], ["C", 0.8333, 0.1667, 0.4251], ["Si", 1.0, 0.5, 0.3833], ["Si", 0.1667, 0.8333, 0.3833], ["Si", 0.0, 0.0, 0.3833], ["Si", 0.1667, 0.3333, 0.3833], ["Si", 0.3333, 0.6667, 0.3833], ["Si", 0.3333, 0.1667, 0.3833], ["Si", 0.5, 0.5, 0.3833], ["Si", 0.6667, 0.8333, 0.3833], ["Si", 0.5, 1.0, 0.3833], ["Si", 0.6667, 0.3333, 0.3833], ["Si", 0.8333, 0.6667, 0.3833], ["Si", 0.8333, 0.1667, 0.3833], ["C", 0.1667, 0.6667, 0.3693], ["C", 0.3333, 0.0, 0.3693], ["C", 0.1667, 0.1667, 0.3693], ["C", 0.3333, 0.5, 0.3693], ["C", 0.5, 0.8333, 0.3693], ["C", 0.5, 0.3333, 0.3693], ["C", 0.6667, 0.6667, 0.3693], ["C", 0.8333, 0.0, 0.3693], ["C", 0.6667, 0.1667, 0.3693], ["C", 0.8333, 0.5, 0.3693], ["C", 0.0, 0.8333, 0.3693], ["C", 0.0, 0.3333, 0.3693], ["H", 0.1667, 0.6667, 0.3457], ["H", 0.3333, 0.0, 0.3457], ["H", 0.1667, 0.1667, 0.3457], ["H", 0.3333, 0.5, 0.3457], ["H", 0.5, 0.8333, 0.3457], ["H", 0.5, 0.3333, 0.3457], ["H", 0.6667, 0.6667, 0.3457], ["H", 0.8333, 0.0, 0.3457], ["H", 0.6667, 0.1667, 0.3457], ["H", 0.8333, 0.5, 0.3457], ["H", 0.0, 0.8333, 0.3457], ["H", 0.0, 0.3333, 0.3457], ["Si", 0.9979, 0.5034, 0.0009], ["Si", 0.1658, 0.8335, 0.9988], ["Si", 0.996, 0.0009, 0.9979], ["Si", 0.1626, 0.3345, 0.0004], ["Si", 0.3294, 0.6673, 0.0005], ["Si", 0.3245, 0.1683, 0.0022], ["Si", 0.4929, 0.5082, 0.9989], ["Si", 0.6612, 0.8336, 0.9999], ["Si", 0.4947, 0.0019, 0.9989], ["Si", 0.6628, 0.3345, 0.0002], ["Si", 0.8302, 0.6702, 0.9998], ["Si", 0.8325, 0.1693, 0.9991], ["C", 0.1646, 0.6684, 0.014], ["C", 0.3303, 0.002, 0.0139], ["C", 0.1583, 0.1659, 0.0143], ["C", 0.3276, 0.5008, 0.0145], ["C", 0.4969, 0.8362, 0.0134], ["C", 0.4967, 0.3384, 0.0127], ["C", 0.6629, 0.6688, 0.0139], ["C", 0.8298, 0.0005, 0.0124], ["C", 0.6641, 0.1674, 0.013], ["C", 0.829, 0.5016, 0.0136], ["C", 0.9996, 0.8364, 0.0127], ["C", 0.9963, 0.3348, 0.0141], ["Si", 0.1665, 0.667, 0.0557], ["Si", 0.3327, 0.9998, 0.0556], ["Si", 0.1645, 0.1658, 0.0558], ["Si", 0.3324, 0.5001, 0.0559], ["Si", 0.4997, 0.8341, 0.0555], ["Si", 0.4999, 0.335, 0.0553], ["Si", 0.6659, 0.6669, 0.0556], ["Si", 0.8329, 0.0, 0.0551], ["Si", 0.6663, 0.1666, 0.0553], ["Si", 0.8324, 0.5002, 0.0556], ["Si", 0.0004, 0.8344, 0.055], ["Si", 0.9994, 0.3335, 0.0557], ["C", 0.1667, 0.5, 0.0695], ["C", 0.3333, 0.8333, 0.0695], ["C", 0.1667, 1.0, 0.0695], ["C", 0.3333, 0.3333, 0.0695], ["C", 0.5, 0.6667, 0.0695], ["C", 0.5, 0.1667, 0.0695], ["C", 0.6667, 0.5, 0.0695], ["C", 0.8333, 0.8333, 0.0695], ["C", 0.6667, 1.0, 0.0695], ["C", 0.8333, 0.3333, 0.0695], ["C", 0.0, 0.6667, 0.0695], ["C", 0.0, 0.1667, 0.0695], ["Si", 0.1667, 0.5, 0.1113], ["Si", 0.3333, 0.8333, 0.1113], ["Si", 0.1667, 1.0, 0.1113], ["Si", 0.3333, 0.3333, 0.1113], ["Si", 0.5, 0.6667, 0.1113], ["Si", 0.5, 0.1667, 0.1113], ["Si", 0.6667, 0.5, 0.1113], ["Si", 0.8333, 0.8333, 0.1113], ["Si", 0.6667, 1.0, 0.1113], ["Si", 0.8333, 0.3333, 0.1113], ["Si", 0.0, 0.6667, 0.1113], ["Si", 0.0, 0.1667, 0.1113], ["C", 0.1667, 0.6667, 0.1253], ["C", 0.3333, 0.0, 0.1253], ["C", 0.1667, 0.1667, 0.1253], ["C", 0.3333, 0.5, 0.1253], ["C", 0.5, 0.8333, 0.1253], ["C", 0.5, 0.3333, 0.1253], ["C", 0.6667, 0.6667, 0.1253], ["C", 0.8333, 0.0, 0.1253], ["C", 0.6667, 0.1667, 0.1253], ["C", 0.8333, 0.5, 0.1253], ["C", 0.0, 0.8333, 0.1253], ["C", 0.0, 0.3333, 0.1253], ["Si", 0.1667, 0.6667, 0.167], ["Si", 0.3333, 0.0, 0.167], ["Si", 0.1667, 0.1667, 0.167], ["Si", 0.3333, 0.5, 0.167], ["Si", 0.5, 0.8333, 0.167], ["Si", 0.5, 0.3333, 0.167], ["Si", 0.6667, 0.6667, 0.167], ["Si", 0.8333, 0.0, 0.167], ["Si", 0.6667, 0.1667, 0.167], ["Si", 0.8333, 0.5, 0.167], ["Si", 0.0, 0.8333, 0.167], ["Si", 0.0, 0.3333, 0.167], ["C", 1.0, 0.5, 0.1808], ["C", 0.1667, 0.8333, 0.1808], ["C", 0.0, 0.0, 0.1808], ["C", 0.1667, 0.3333, 0.1808], ["C", 0.3333, 0.6667, 0.1808], ["C", 0.3333, 0.1667, 0.1808], ["C", 0.5, 0.5, 0.1808], ["C", 0.6667, 0.8333, 0.1808], ["C", 0.5, 1.0, 0.1808], ["C", 0.6667, 0.3333, 0.1808], ["C", 0.8333, 0.6667, 0.1808], ["C", 0.8333, 0.1667, 0.1808], ["Si", 1.0, 0.5, 0.2227], ["Si", 0.1667, 0.8333, 0.2227], ["Si", 0.0, 0.0, 0.2227], ["Si", 0.1667, 0.3333, 0.2227], ["Si", 0.3333, 0.6667, 0.2227], ["Si", 0.3333, 0.1667, 0.2227], ["Si", 0.5, 0.5, 0.2227], ["Si", 0.6667, 0.8333, 0.2227], ["Si", 0.5, 1.0, 0.2227], ["Si", 0.6667, 0.3333, 0.2227], ["Si", 0.8333, 0.6667, 0.2227], ["Si", 0.8333, 0.1667, 0.2227], ["C", 0.1667, 0.6667, 0.2366], ["C", 0.3333, 0.0, 0.2366], ["C", 0.1667, 0.1667, 0.2366], ["C", 0.3333, 0.5, 0.2366], ["C", 0.5, 0.8333, 0.2366], ["C", 0.5, 0.3333, 0.2366], ["C", 0.6667, 0.6667, 0.2366], ["C", 0.8333, 0.0, 0.2366], ["C", 0.6667, 0.1667, 0.2366], ["C", 0.8333, 0.5, 0.2366], ["C", 0.0, 0.8333, 0.2366], ["C", 0.0, 0.3333, 0.2366], ["H", 0.1667, 0.6667, 0.2603], ["H", 0.3333, 0.0, 0.2603], ["H", 0.1667, 0.1667, 0.2603], ["H", 0.3333, 0.5, 0.2603], ["H", 0.5, 0.8333, 0.2603], ["H", 0.5, 0.3333, 0.2603], ["H", 0.6667, 0.6667, 0.2603], ["H", 0.8333, 0.0, 0.2603], ["H", 0.6667, 0.1667, 0.2603], ["H", 0.8333, 0.5, 0.2603], ["H", 0.0, 0.8333, 0.2603], ["H", 0.0, 0.3333, 0.2603], ["O", 0.1916, 0.2456, 0.8978], ["O", 0.2152, 0.0135, 0.8389], ["Hf", 0.8921, 0.545, 0.6722], ["O", 0.487, 0.3145, 0.9097], ["Si", 0.0368, 0.0316, 0.7129], ["N", 0.4106, 0.2652, 0.7856], ["O", 0.1427, 0.6721, 0.9012], ["O", 0.1905, 0.4817, 0.695], ["O", 0.0016, 0.3085, 0.7429], ["O", 0.7462, 0.9067, 0.8506], ["O", 0.8574, 0.7096, 0.9031], ["Hf", 0.5641, 0.9119, 0.7293], ["O", 0.6142, 0.573, 0.7514], ["N", 0.6956, 0.4508, 0.8047], ["Si", 0.1581, 0.2973, 0.8651], ["O", 0.4125, 0.6868, 0.7142], ["O", 0.0063, 0.4839, 0.6426], ["Si", 0.8486, 0.0476, 0.8733], ["N", 0.8596, 0.6711, 0.6427], ["Hf", 0.9341, 0.5375, 0.7945], ["O", 0.9823, 0.0022, 0.9607], ["O", 0.0161, 0.1524, 0.6952], ["Hf", 0.5346, 0.4935, 0.7915], ["O", 0.2792, 0.4558, 0.7503], ["O", 0.6759, 0.3616, 0.7396], ["O", 0.3498, 0.1811, 0.6429], ["Hf", 0.666, 0.1626, 0.6683], ["O", 0.8962, 0.8683, 0.7063], ["N", 0.7244, 0.5473, 0.6969], ["Hf", 0.3709, 0.1717, 0.8753], ["O", 0.4022, 0.4241, 0.7021], ["Hf", 0.27, 0.605, 0.8231], ["Si", 0.7685, 0.7703, 0.8389], ["O", 0.8516, 0.3389, 0.6916], ["Hf", 0.8599, 0.8396, 0.7634], ["O", 0.9913, 0.505, 0.9649], ["O", 0.1784, 0.825, 0.9632], ["O", 0.2784, 0.272, 0.8457], ["Hf", 0.2898, 0.8077, 0.929], ["O", 0.8772, 0.642, 0.7553], ["Si", 0.0742, 0.8666, 0.8266], ["O", 0.0798, 0.7211, 0.819], ["Hf", 0.5307, 0.3963, 0.6756], ["O", 0.9354, 0.823, 0.8475], ["O", 0.4791, 0.5365, 0.9636], ["Hf", 0.2664, 0.7003, 0.6814], ["O", 0.9978, 0.1564, 0.8559], ["O", 0.6616, 0.6223, 0.8558], ["O", 0.1828, 0.038, 0.7006], ["Hf", 0.0435, 0.1996, 0.9317], ["O", 0.6363, 0.1886, 0.8217], ["O", 0.8447, 0.1818, 0.9623], ["O", 0.121, 0.2695, 0.7916], ["Si", 0.7258, 0.5333, 0.7346], ["Hf", 0.7975, 0.2469, 0.7358], ["Hf", 0.5901, 0.2374, 0.7794], ["O", 0.7353, 0.1048, 0.8752], ["O", 0.0469, 0.9366, 0.7961], ["Hf", 0.0126, 0.487, 0.8815], ["O", 0.4837, 0.0094, 0.9623], ["O", 0.0733, 0.6691, 0.6922], ["O", 0.3455, 0.6777, 0.9641], ["Si", 0.3282, 0.5076, 0.717], ["O", 0.3248, 0.0169, 0.9132], ["O", 0.6851, 0.3475, 0.6435], ["Hf", 0.3148, 0.0233, 0.6735], ["O", 0.7054, 0.0638, 0.7023], ["Si", 0.4973, 0.6836, 0.9438], ["O", 0.4529, 0.0515, 0.8661], ["Hf", 0.2141, 0.1625, 0.8046], ["O", 0.5163, 0.5012, 0.6416], ["O", 0.5822, 0.343, 0.8602], ["O", 0.0237, 0.0316, 0.7483], ["O", 0.8063, 0.4433, 0.9037], ["Hf", 0.8215, 0.812, 0.9334], ["O", 0.8287, 0.6827, 0.9642], ["O", 0.675, 0.8326, 0.6429], ["O", 0.648, 0.8196, 0.9626], ["Hf", 0.829, 0.8174, 0.6643], ["O", 0.6577, 0.319, 0.9628], ["Hf", 0.5723, 0.9997, 0.8456], ["O", 0.1568, 0.3244, 0.9645], ["O", 0.4187, 0.8111, 0.831], ["O", 0.4492, 0.7646, 0.9184], ["O", 0.2028, 0.8564, 0.644], ["O", 0.8264, 0.334, 0.7771], ["Si", 0.6976, 0.3591, 0.8352], ["O", 0.5099, 0.0201, 0.6418], ["O", 0.3885, 0.9037, 0.6967], ["O", 0.8402, 0.1797, 0.6427], ["Hf", 0.4561, 0.1693, 0.9416], ["O", 0.7458, 0.7505, 0.803], ["N", 0.1192, 0.5245, 0.7879], ["Si", 0.123, 0.3885, 0.7688], ["O", 0.8845, 0.005, 0.906], ["O", 0.986, 0.9814, 0.6424], ["Hf", 0.6712, 0.5298, 0.894], ["O", 0.8727, 0.4422, 0.8424], ["O", 0.5137, 0.1992, 0.6877], ["Hf", 0.8512, 0.3566, 0.9392], ["O", 0.7039, 0.8719, 0.7493], ["N", 0.9846, 0.3309, 0.9108], ["O", 0.3338, 0.674, 0.6428], ["N", 0.5952, 0.0769, 0.7552], ["O", 0.6108, 0.6575, 0.9196], ["N", 0.1678, 0.4585, 0.8578], ["Hf", 0.0278, 0.3091, 0.6718], ["O", 0.4069, 0.5505, 0.8101], ["O", 0.3135, 0.1729, 0.9661], ["O", 0.1608, 0.3263, 0.6409]]}, "structure_after_r2scan": {"lattice_angstrom": [[9.228, 5.328, 0.0], [-9.228, 5.328, 0.0], [0.0, 0.0, 45.225]], "sites_fractional": [["Si", 0.0054, 0.4968, 0.606], ["Si", 0.1742, 0.836, 0.6072], ["Si", 0.0016, 0.9968, 0.6061], ["Si", 0.1704, 0.3318, 0.6052], ["Si", 0.3357, 0.6662, 0.6069], ["Si", 0.3391, 0.1698, 0.6066], ["Si", 0.5062, 0.5017, 0.6059], ["Si", 0.6688, 0.8324, 0.6063], ["Si", 0.5026, 0.0011, 0.6052], ["Si", 0.6729, 0.3366, 0.6059], ["Si", 0.8419, 0.6665, 0.6054], ["Si", 0.8384, 0.167, 0.6051], ["C", 0.1695, 0.6669, 0.593], ["C", 0.3373, 0.0023, 0.5922], ["C", 0.1699, 0.1647, 0.5927], ["C", 0.3375, 0.5006, 0.5927], ["C", 0.5023, 0.8333, 0.5928], ["C", 0.5051, 0.3344, 0.5923], ["C", 0.6723, 0.6678, 0.5921], ["C", 0.8357, 0.9997, 0.5922], ["C", 0.671, 0.1682, 0.5924], ["C", 0.8389, 0.4987, 0.5919], ["C", 0.0072, 0.8345, 0.592], ["C", 0.004, 0.3322, 0.5914], ["Si", 0.1668, 0.6668, 0.5508], ["Si", 0.3335, 0.0003, 0.5504], ["Si", 0.167, 0.1658, 0.5506], ["Si", 0.3341, 0.5003, 0.5506], ["Si", 0.5002, 0.833, 0.5506], ["Si", 0.5009, 0.3333, 0.5504], ["Si", 0.6676, 0.6669, 0.5505], ["Si", 0.8336, 0.9998, 0.5504], ["Si", 0.6673, 0.1671, 0.5503], ["Si", 0.8342, 0.4997, 0.5502], ["Si", 0.0017, 0.8337, 0.5504], ["Si", 0.0004, 0.3331, 0.55], ["C", 0.1667, 0.5, 0.5365], ["C", 0.3333, 0.8333, 0.5365], ["C", 0.1667, 1.0, 0.5365], ["C", 0.3333, 0.3333, 0.5365], ["C", 0.5, 0.6667, 0.5365], ["C", 0.5, 0.1667, 0.5365], ["C", 0.6667, 0.5, 0.5365], ["C", 0.8333, 0.8333, 0.5365], ["C", 0.6667, 1.0, 0.5365], ["C", 0.8333, 0.3333, 0.5365], ["C", 0.0, 0.6667, 0.5365], ["C", 0.0, 0.1667, 0.5365], ["Si", 0.1667, 0.5, 0.4946], ["Si", 0.3333, 0.8333, 0.4946], ["Si", 0.1667, 1.0, 0.4946], ["Si", 0.3333, 0.3333, 0.4946], ["Si", 0.5, 0.6667, 0.4946], ["Si", 0.5, 0.1667, 0.4946], ["Si", 0.6667, 0.5, 0.4946], ["Si", 0.8333, 0.8333, 0.4946], ["Si", 0.6667, 1.0, 0.4946], ["Si", 0.8333, 0.3333, 0.4946], ["Si", 0.0, 0.6667, 0.4946], ["Si", 0.0, 0.1667, 0.4946], ["C", 0.1667, 0.6667, 0.4807], ["C", 0.3333, 0.0, 0.4807], ["C", 0.1667, 0.1667, 0.4807], ["C", 0.3333, 0.5, 0.4807], ["C", 0.5, 0.8333, 0.4807], ["C", 0.5, 0.3333, 0.4807], ["C", 0.6667, 0.6667, 0.4807], ["C", 0.8333, 0.0, 0.4807], ["C", 0.6667, 0.1667, 0.4807], ["C", 0.8333, 0.5, 0.4807], ["C", 0.0, 0.8333, 0.4807], ["C", 0.0, 0.3333, 0.4807], ["Si", 0.1667, 0.6667, 0.4389], ["Si", 0.3333, 0.0, 0.4389], ["Si", 0.1667, 0.1667, 0.4389], ["Si", 0.3333, 0.5, 0.4389], ["Si", 0.5, 0.8333, 0.4389], ["Si", 0.5, 0.3333, 0.4389], ["Si", 0.6667, 0.6667, 0.4389], ["Si", 0.8333, 0.0, 0.4389], ["Si", 0.6667, 0.1667, 0.4389], ["Si", 0.8333, 0.5, 0.4389], ["Si", 0.0, 0.8333, 0.4389], ["Si", 0.0, 0.3333, 0.4389], ["C", 1.0, 0.5, 0.4251], ["C", 0.1667, 0.8333, 0.4251], ["C", 0.0, 0.0, 0.4251], ["C", 0.1667, 0.3333, 0.4251], ["C", 0.3333, 0.6667, 0.4251], ["C", 0.3333, 0.1667, 0.4251], ["C", 0.5, 0.5, 0.4251], ["C", 0.6667, 0.8333, 0.4251], ["C", 0.5, 1.0, 0.4251], ["C", 0.6667, 0.3333, 0.4251], ["C", 0.8333, 0.6667, 0.4251], ["C", 0.8333, 0.1667, 0.4251], ["Si", 1.0, 0.5, 0.3833], ["Si", 0.1667, 0.8333, 0.3833], ["Si", 0.0, 0.0, 0.3833], ["Si", 0.1667, 0.3333, 0.3833], ["Si", 0.3333, 0.6667, 0.3833], ["Si", 0.3333, 0.1667, 0.3833], ["Si", 0.5, 0.5, 0.3833], ["Si", 0.6667, 0.8333, 0.3833], ["Si", 0.5, 1.0, 0.3833], ["Si", 0.6667, 0.3333, 0.3833], ["Si", 0.8333, 0.6667, 0.3833], ["Si", 0.8333, 0.1667, 0.3833], ["C", 0.1667, 0.6667, 0.3693], ["C", 0.3333, 0.0, 0.3693], ["C", 0.1667, 0.1667, 0.3693], ["C", 0.3333, 0.5, 0.3693], ["C", 0.5, 0.8333, 0.3693], ["C", 0.5, 0.3333, 0.3693], ["C", 0.6667, 0.6667, 0.3693], ["C", 0.8333, 0.0, 0.3693], ["C", 0.6667, 0.1667, 0.3693], ["C", 0.8333, 0.5, 0.3693], ["C", 0.0, 0.8333, 0.3693], ["C", 0.0, 0.3333, 0.3693], ["H", 0.1667, 0.6667, 0.3457], ["H", 0.3333, 0.0, 0.3457], ["H", 0.1667, 0.1667, 0.3457], ["H", 0.3333, 0.5, 0.3457], ["H", 0.5, 0.8333, 0.3457], ["H", 0.5, 0.3333, 0.3457], ["H", 0.6667, 0.6667, 0.3457], ["H", 0.8333, 0.0, 0.3457], ["H", 0.6667, 0.1667, 0.3457], ["H", 0.8333, 0.5, 0.3457], ["H", 0.0, 0.8333, 0.3457], ["H", 0.0, 0.3333, 0.3457], ["Si", 0.9973, 0.5009, 0.0011], ["Si", 0.1649, 0.8307, 0.999], ["Si", 0.9944, 0.9973, 0.9981], ["Si", 0.1617, 0.3317, 0.0003], ["Si", 0.3285, 0.6648, 0.0007], ["Si", 0.3238, 0.1654, 0.0021], ["Si", 0.492, 0.505, 0.9993], ["Si", 0.6602, 0.8305, 0.9999], ["Si", 0.4943, 0.9991, 0.9992], ["Si", 0.6615, 0.3314, 0.0003], ["Si", 0.8291, 0.667, 0.0], ["Si", 0.8315, 0.1668, 0.9994], ["C", 0.1638, 0.6659, 0.0142], ["C", 0.3294, 0.9995, 0.014], ["C", 0.1579, 0.1635, 0.0143], ["C", 0.3266, 0.4983, 0.0146], ["C", 0.4963, 0.8337, 0.0135], ["C", 0.4956, 0.3358, 0.0127], ["C", 0.6623, 0.6664, 0.0141], ["C", 0.8286, 0.9981, 0.0125], ["C", 0.6634, 0.1651, 0.0132], ["C", 0.8282, 0.4991, 0.0136], ["C", 0.9986, 0.8335, 0.0128], ["C", 0.996, 0.3327, 0.0141], ["Si", 0.1663, 0.6664, 0.0557], ["Si", 0.3325, 0.9994, 0.0556], ["Si", 0.1644, 0.1654, 0.0558], ["Si", 0.3319, 0.4995, 0.0558], ["Si", 0.4996, 0.8337, 0.0555], ["Si", 0.4998, 0.3346, 0.0553], ["Si", 0.6657, 0.6665, 0.0556], ["Si", 0.8326, 0.9995, 0.0551], ["Si", 0.6662, 0.1661, 0.0553], ["Si", 0.8321, 0.4997, 0.0556], ["Si", 0.0003, 0.834, 0.055], ["Si", 0.9994, 0.3332, 0.0556], ["C", 0.1667, 0.5, 0.0695], ["C", 0.3333, 0.8333, 0.0695], ["C", 0.1667, 1.0, 0.0695], ["C", 0.3333, 0.3333, 0.0695], ["C", 0.5, 0.6667, 0.0695], ["C", 0.5, 0.1667, 0.0695], ["C", 0.6667, 0.5, 0.0695], ["C", 0.8333, 0.8333, 0.0695], ["C", 0.6667, 1.0, 0.0695], ["C", 0.8333, 0.3333, 0.0695], ["C", 0.0, 0.6667, 0.0695], ["C", 0.0, 0.1667, 0.0695], ["Si", 0.1667, 0.5, 0.1113], ["Si", 0.3333, 0.8333, 0.1113], ["Si", 0.1667, 1.0, 0.1113], ["Si", 0.3333, 0.3333, 0.1113], ["Si", 0.5, 0.6667, 0.1113], ["Si", 0.5, 0.1667, 0.1113], ["Si", 0.6667, 0.5, 0.1113], ["Si", 0.8333, 0.8333, 0.1113], ["Si", 0.6667, 1.0, 0.1113], ["Si", 0.8333, 0.3333, 0.1113], ["Si", 0.0, 0.6667, 0.1113], ["Si", 0.0, 0.1667, 0.1113], ["C", 0.1667, 0.6667, 0.1253], ["C", 0.3333, 0.0, 0.1253], ["C", 0.1667, 0.1667, 0.1253], ["C", 0.3333, 0.5, 0.1253], ["C", 0.5, 0.8333, 0.1253], ["C", 0.5, 0.3333, 0.1253], ["C", 0.6667, 0.6667, 0.1253], ["C", 0.8333, 0.0, 0.1253], ["C", 0.6667, 0.1667, 0.1253], ["C", 0.8333, 0.5, 0.1253], ["C", 0.0, 0.8333, 0.1253], ["C", 0.0, 0.3333, 0.1253], ["Si", 0.1667, 0.6667, 0.167], ["Si", 0.3333, 0.0, 0.167], ["Si", 0.1667, 0.1667, 0.167], ["Si", 0.3333, 0.5, 0.167], ["Si", 0.5, 0.8333, 0.167], ["Si", 0.5, 0.3333, 0.167], ["Si", 0.6667, 0.6667, 0.167], ["Si", 0.8333, 0.0, 0.167], ["Si", 0.6667, 0.1667, 0.167], ["Si", 0.8333, 0.5, 0.167], ["Si", 0.0, 0.8333, 0.167], ["Si", 0.0, 0.3333, 0.167], ["C", 1.0, 0.5, 0.1808], ["C", 0.1667, 0.8333, 0.1808], ["C", 0.0, 0.0, 0.1808], ["C", 0.1667, 0.3333, 0.1808], ["C", 0.3333, 0.6667, 0.1808], ["C", 0.3333, 0.1667, 0.1808], ["C", 0.5, 0.5, 0.1808], ["C", 0.6667, 0.8333, 0.1808], ["C", 0.5, 1.0, 0.1808], ["C", 0.6667, 0.3333, 0.1808], ["C", 0.8333, 0.6667, 0.1808], ["C", 0.8333, 0.1667, 0.1808], ["Si", 1.0, 0.5, 0.2227], ["Si", 0.1667, 0.8333, 0.2227], ["Si", 0.0, 0.0, 0.2227], ["Si", 0.1667, 0.3333, 0.2227], ["Si", 0.3333, 0.6667, 0.2227], ["Si", 0.3333, 0.1667, 0.2227], ["Si", 0.5, 0.5, 0.2227], ["Si", 0.6667, 0.8333, 0.2227], ["Si", 0.5, 1.0, 0.2227], ["Si", 0.6667, 0.3333, 0.2227], ["Si", 0.8333, 0.6667, 0.2227], ["Si", 0.8333, 0.1667, 0.2227], ["C", 0.1667, 0.6667, 0.2366], ["C", 0.3333, 0.0, 0.2366], ["C", 0.1667, 0.1667, 0.2366], ["C", 0.3333, 0.5, 0.2366], ["C", 0.5, 0.8333, 0.2366], ["C", 0.5, 0.3333, 0.2366], ["C", 0.6667, 0.6667, 0.2366], ["C", 0.8333, 0.0, 0.2366], ["C", 0.6667, 0.1667, 0.2366], ["C", 0.8333, 0.5, 0.2366], ["C", 0.0, 0.8333, 0.2366], ["C", 0.0, 0.3333, 0.2366], ["H", 0.1667, 0.6667, 0.2603], ["H", 0.3333, 0.0, 0.2603], ["H", 0.1667, 0.1667, 0.2603], ["H", 0.3333, 0.5, 0.2603], ["H", 0.5, 0.8333, 0.2603], ["H", 0.5, 0.3333, 0.2603], ["H", 0.6667, 0.6667, 0.2603], ["H", 0.8333, 0.0, 0.2603], ["H", 0.6667, 0.1667, 0.2603], ["H", 0.8333, 0.5, 0.2603], ["H", 0.0, 0.8333, 0.2603], ["H", 0.0, 0.3333, 0.2603], ["O", 0.1819, 0.2297, 0.8985], ["O", 0.2072, 0.9951, 0.8394], ["Hf", 0.889, 0.5376, 0.6722], ["O", 0.4828, 0.3039, 0.9094], ["Si", 0.0383, 0.0213, 0.7126], ["N", 0.4073, 0.2495, 0.7868], ["O", 0.1398, 0.6595, 0.9021], ["O", 0.186, 0.4691, 0.6952], ["O", 0.9968, 0.2907, 0.743], ["O", 0.7407, 0.8903, 0.8506], ["O", 0.8501, 0.6981, 0.9029], ["Hf", 0.5609, 0.899, 0.7287], ["O", 0.5998, 0.5482, 0.7516], ["N", 0.6919, 0.4337, 0.8049], ["Si", 0.1506, 0.28, 0.8656], ["O", 0.4085, 0.673, 0.7143], ["O", 0.0048, 0.4797, 0.6426], ["Si", 0.8405, 0.0309, 0.8736], ["N", 0.8573, 0.6661, 0.6428], ["Hf", 0.9283, 0.5182, 0.7952], ["O", 0.9788, 0.9947, 0.961], ["O", 0.0166, 0.1423, 0.6951], ["Hf", 0.5313, 0.4782, 0.7924], ["O", 0.2737, 0.4404, 0.7502], ["O", 0.6733, 0.3472, 0.7397], ["O", 0.3516, 0.1779, 0.6432], ["Hf", 0.6655, 0.1559, 0.668], ["O", 0.8988, 0.8582, 0.7056], ["N", 0.7174, 0.5334, 0.6968], ["Hf", 0.3667, 0.1559, 0.8754], ["O", 0.3975, 0.4109, 0.7018], ["Hf", 0.2645, 0.5865, 0.8236], ["Si", 0.7614, 0.7541, 0.8383], ["O", 0.8503, 0.3296, 0.6914], ["Hf", 0.8584, 0.8264, 0.7627], ["O", 0.9913, 0.5009, 0.965], ["O", 0.1776, 0.8208, 0.9634], ["O", 0.2706, 0.2536, 0.8464], ["Hf", 0.2871, 0.7988, 0.9295], ["O", 0.8671, 0.6281, 0.7549], ["Si", 0.0682, 0.8491, 0.8265], ["O", 0.0748, 0.7038, 0.8193], ["Hf", 0.5242, 0.3841, 0.6746], ["O", 0.9273, 0.8041, 0.8469], ["O", 0.4771, 0.5311, 0.964], ["Hf", 0.2616, 0.6873, 0.6814], ["O", 0.9896, 0.1403, 0.8562], ["O", 0.6532, 0.6054, 0.8551], ["O", 0.1854, 0.0294, 0.7006], ["Hf", 0.0375, 0.1898, 0.9326], ["O", 0.6311, 0.1705, 0.8216], ["O", 0.8423, 0.1782, 0.9626], ["O", 0.1159, 0.25, 0.7914], ["Si", 0.7163, 0.517, 0.7344], ["Hf", 0.7945, 0.2338, 0.7355], ["Hf", 0.5851, 0.2204, 0.7791], ["O", 0.7248, 0.0852, 0.8755], ["O", 0.0429, 0.9192, 0.7958], ["Hf", 0.0094, 0.4751, 0.8818], ["O", 0.484, 0.0049, 0.9626], ["O", 0.0701, 0.6585, 0.6926], ["O", 0.3437, 0.6737, 0.9642], ["Si", 0.3239, 0.4942, 0.7169], ["O", 0.3235, 0.0082, 0.9133], ["O", 0.6837, 0.3422, 0.6435], ["Hf", 0.3166, 0.0146, 0.6731], ["O", 0.7017, 0.0528, 0.7018], ["Si", 0.4956, 0.6763, 0.9439], ["O", 0.4443, 0.0322, 0.8654], ["Hf", 0.2095, 0.1457, 0.8052], ["O", 0.5153, 0.4984, 0.6418], ["O", 0.5778, 0.3255, 0.8601], ["O", 0.0235, 0.0182, 0.748], ["O", 0.802, 0.4331, 0.9037], ["Hf", 0.8176, 0.8022, 0.9335], ["O", 0.8265, 0.676, 0.9644], ["O", 0.6747, 0.8304, 0.6427], ["O", 0.6461, 0.8135, 0.9625], ["Hf", 0.827, 0.8125, 0.6639], ["O", 0.6554, 0.3145, 0.9629], ["Hf", 0.5653, 0.982, 0.8453], ["O", 0.1541, 0.3186, 0.9645], ["O", 0.4145, 0.7928, 0.8305], ["O", 0.4464, 0.7558, 0.9183], ["O", 0.1998, 0.8516, 0.6437], ["O", 0.8213, 0.3174, 0.7769], ["Si", 0.6928, 0.3405, 0.8353], ["O", 0.507, 0.0151, 0.6418], ["O", 0.3863, 0.8911, 0.6963], ["O", 0.8392, 0.1744, 0.6423], ["Hf", 0.4548, 0.162, 0.9418], ["O", 0.738, 0.735, 0.8024], ["N", 0.1132, 0.5047, 0.7884], ["Si", 0.1181, 0.3701, 0.7689], ["O", 0.8786, 0.9928, 0.9063], ["O", 0.9827, 0.9763, 0.6422], ["Hf", 0.6652, 0.5175, 0.8939], ["O", 0.868, 0.4229, 0.8422], ["O", 0.5134, 0.1899, 0.6878], ["Hf", 0.8496, 0.3525, 0.9399], ["O", 0.7021, 0.8569, 0.748], ["N", 0.9801, 0.322, 0.9114], ["O", 0.3317, 0.668, 0.6428], ["N", 0.5942, 0.0622, 0.7551], ["O", 0.6065, 0.647, 0.9196], ["N", 0.1617, 0.4419, 0.8584], ["Hf", 0.0247, 0.2984, 0.6718], ["O", 0.3972, 0.5275, 0.8109], ["O", 0.3132, 0.1671, 0.9659], ["O", 0.159, 0.3216, 0.641]]}, "definitions": "The barrier for holes is the channel's valence edge less the insulator's, and that for electrons is the insulator's conduction edge less the channel's. By our own rule, the glass's valence edge passes over one filled level for every 20 anions, which in oxides usually puts it 0.2 to 0.7 eV under the highest, and with nitrogen can put it further. Its conduction edge passes over up to as many empty levels that are spread over fewer than ten atoms.", "run_times": ["r²SCAN and HSE06 on the channel's crystal (8 atoms): 8 s on 16 vCPUs (Intel Xeon).", "melt, quench and vibrations of the glass with PET-MAD, 6 runs (105 atoms): 1,782 to 2,301 s each on 4 vCPUs (AMD EPYC).", "r²SCAN relaxation of the glass in the DFT code, 6 runs (105 atoms): 285 to 646 s each on 16 vCPUs (Intel Xeon).", "levels of the glass in the DFT code, once with HSE06 and twice with dielectric-dependent PBE0, 6 runs (105 atoms): 601 to 1,326 s each on 16 vCPUs (Intel Xeon).", "melt and quench of the insulator on the channel with PET-MAD, 10 runs (278 atoms): 1,133 to 2,535 s each on 16 vCPUs (AMD EPYC).", "r²SCAN relaxation of the stack in the DFT code, 10 runs (374 atoms): 211 to 961 s each on 16 vCPUs (Intel Xeon)."]}